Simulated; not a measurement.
{"material": "GaN with Zn on 8.33% of the cation sites and Zr on 8.33% of the cation sites, stress-free", "series": ["Wurtzites with 4 Zn on cation sites and 4 Zr on cation sites, in a cell of 48 formula units, stress-free: the host changes", "GaN with 4 X on cation sites and 4 Zr on cation sites, in a cell of 48 formula units, stress-free: the element X changes", "GaN with 4 Zn on cation sites and 4 X on cation sites, in a cell of 48 formula units, stress-free: the element X changes", "GaN with n Zn on cation sites and n Zr on cation sites, in a cell of 48 formula units, stress-free: the number n changes"], "method": "Plane-wave PAW DFT in our DFT code, with static nuclei, in a neutral periodic cell of 48 formula units, Ga40Zn4Zr4N48. Structures were searched with the learned potential PET-MAD, which also proposed the steps, and relaxed on r²SCAN+rVV10's forces at the k-point (¼, ¼, ¼). Values in r²SCAN, PBEsol and LDA are each relaxed again in that functional, on its own lattice, and HSE06's are single points on the r²SCAN+rVV10 structures. Energies, gaps and charges are taken on four k-points that include Γ, after a search for lower electronic states, which also tries spin in the main method, and in the others if the gap is narrow. A gap is between the last filled and the first empty level there, a defect's included. The smooth cutoff is centred at 570 eV, or 510 eV in HSE06. The cell's size and c/a are free, and it keeps its hexagonal shape. The cations are in one fixed quasi-random arrangement. Coordinations are Hoppe's effective ones, with their weighted bond lengths. The dopants' and vacancies' sites aren't searched again in the reversed state, so it can differ in energy. Uniform reversal is a climbing elastic band on which the columns of atoms along c are held in step. The atoms are otherwise free. A barrier is its top over the starting state. That top wasn't tested for a second unstable direction, so a lower way may lie beside it. The polarisation is half the charge that a reversal moves along c, by Berry phases. Those phases, and the images' and the reversed state's energies, are at (¼, ¼, ¼). The steepest slope is the field along c at which the band's own path would run downhill throughout. Nothing is relaxed in a field, so it only estimates the intrinsic coercive field. Real films switch by nuclei and moving walls, at lower fields. The free path holds no atoms, and its barrier depends on the cell's size. It was searched with PET-MAD, on which its way between the saddles rests. The other methods have only the saddle that is highest in the main one.", "known_errors": ["The checks against measurements give mean differences, for r²SCAN+rVV10 unless another method is named. Our marks were set beforehand. A value's is in brackets, and changes between compositions or stresses have to be within 50% of their size, with 80% going the right way.", "The polarisation, against the remanent one of AlScN, AlBN, AlYN, AlGdN, GaScN and ZnMgO films: 7% off on 15 values (mark 10%); the changes are 37% off; 6 of 6 go the right way. This met our marks.", "The steepest slope of a uniform reversal's energy against its polarisation, in stress-free cells, against alloy films' coercive fields: 4.0 times as large on 9 values (mark 50%). This missed our marks. In clamped AlScN it's 6 times. Films switch by nuclei and moving walls.", "That slope's relative changes, against those of coercive fields: the changes are 39% off; 12 of 14 go the right way. This met our marks.", "Barriers have no measured values. Other dopants weren't checked, nor the effects of vacancies.", "VASP's r²SCAN+rVV10 differs by 1% on 6 barriers (of 228 meV per formula unit on average).", "In undoped crystals, on 24 barriers (of 409 meV per formula unit on average), the differences from the RPA are 3% for r²SCAN+rVV10, 4% for r²SCAN, 8% for PBEsol, 4% for LDA and 2% for HSE06.", "The free path is searched twice, the second time harder, and the lower sound one is kept. ", "Our DFT code warns that the Berry phases' mesh is coarse, but 2×2×4 k-points changed 7 polarisations by 0.2% at most.", "Another quasi-random arrangement of the dopants changed 12 uniform barriers by 4% on average, and 19 meV per formula unit at most."], "starting_state": {"r²SCAN+rVV10": {"a_A": 3.224, "c_A": 5.194, "c_over_a": 1.611, "mean_u": 0.38, "least_and_most_buckling_of_a_column_A": [0.47, 0.67], "volume_per_cation_site_A3": 23.37, "by_element": {"Ga": {"coordination": 4.0, "bond_A": 1.948, "bader_charge_e": 1.66}, "Zn": {"coordination": 4.0, "bond_A": 2.034, "bader_charge_e": 1.11}, "Zr": {"coordination": 4.0, "bond_A": 2.058, "bader_charge_e": 2.3}, "N": {"coordination": 3.9, "bond_A": 1.963, "bader_charge_e": -1.67}}}, "gap_eV": {"r²SCAN+rVV10": 2.05, "HSE06": 2.92}}, "uniform_reversal": {"by the layered hexagonal structure": {"motion": "Each buckled layer flattens, and buckles the other way.", "barrier_meV_per_formula_unit": {"r²SCAN+rVV10": 362.2, "r²SCAN": 368.2, "PBEsol": 342.2, "LDA": 355.8, "HSE06": 361.8}, "polarisation_uC_per_cm2": {"r²SCAN+rVV10": 126.6, "r²SCAN": 126.2, "PBEsol": 126.4, "LDA": 128.8}, "steepest_slope_as_a_field_there_and_back_MV_per_cm": {"r²SCAN+rVV10": [31.1, 30.5], "r²SCAN": [30.6, 29.7], "PBEsol": [29.4, 29.0], "LDA": [31.0, 30.5]}, "reversed_state's_energy_meV_per_formula_unit": {"r²SCAN+rVV10": 0.3, "r²SCAN": 0.4, "PBEsol": -0.1, "LDA": -0.5}, "r²SCAN+rVV10": {"anions'_mean_travel_against_the_cations_A": 1.24, "effective_charge_of_an_anion_over_that_travel_e": -2.98, "images": {"charge_switched_uC_per_cm2": [0.0, 6.9, 18.1, 36.0, 61.4, 92.1, 126.2, 159.5, 190.1, 215.7, 234.3, 245.9, 253.3], "energy_meV_per_formula_unit": [0.0, 18.5, 68.9, 145.7, 242.0, 327.4, 362.3, 329.0, 244.9, 147.8, 69.5, 18.6, 0.3], "largest_force_left_eV_per_A": 0.05}}, "top": {"r²SCAN+rVV10": {"a_A": 3.345, "c_A": 4.722, "c_over_a": 1.412, "mean_u": 0.499, "least_and_most_buckling_of_a_column_A": [0.0, 0.03], "volume_per_cation_site_A3": 22.87, "by_element": {"Ga": {"coordination": 3.6, "bond_A": 1.948, "bader_charge_e": 1.69}, "Zn": {"coordination": 3.4, "bond_A": 2.014, "bader_charge_e": 1.14}, "Zr": {"coordination": 4.3, "bond_A": 2.085, "bader_charge_e": 2.33}, "N": {"coordination": 3.6, "bond_A": 1.962, "bader_charge_e": -1.7}}}, "gap_eV": {"r²SCAN+rVV10": 1.71, "HSE06": 2.51}}}}, "lowest_free_path_found": {"search": "PET-MAD relaxed 10 paths, towards 1 reversed state. The one that was kept, by its r²SCAN+rVV10 top, began as the route by the layered hexagonal structure, taken by single columns. It has 17 high summits in PET-MAD, of which r²SCAN+rVV10 refined 1.", "barrier_meV_per_formula_unit": {"r²SCAN+rVV10": 107.1, "r²SCAN": 101.0, "PBEsol": 100.6, "LDA": 107.7, "HSE06": 97.5}, "r²SCAN+rVV10": {"barrier_eV_per_cell": 5.14, "barrier_over_the_lowest_uniform_one": 0.3, "columns_at_the_top": {"under a fifth of the way": 7, "on their way": 1, "over four fifths of the way": 16}}, "top": {"r²SCAN+rVV10": {"a_A": 3.237, "c_A": 5.274, "c_over_a": 1.63, "mean_u": 0.5422, "least_and_most_buckling_of_a_column_A": [-0.7, 0.7], "volume_per_cation_site_A3": 23.93, "by_element": {"Ga": {"coordination": 3.9, "bond_A": 1.943, "bader_charge_e": 1.66}, "Zn": {"coordination": 3.9, "bond_A": 2.033, "bader_charge_e": 1.11}, "Zr": {"coordination": 4.0, "bond_A": 2.059, "bader_charge_e": 2.3}, "N": {"coordination": 3.9, "bond_A": 1.958, "bader_charge_e": -1.67}}}, "gap_eV": {"r²SCAN+rVV10": 1.92, "HSE06": 2.77}}}, "changes": {"from": "GaN, stress-free", "the barrier to uniform reversal by the layered hexagonal structure, in meV per formula unit": {"r²SCAN+rVV10": -128.0, "r²SCAN": -127.2, "PBEsol": -125.9, "LDA": -131.2, "HSE06": -127.9, "methods_agree_on_the_sign": "yes"}, "the barrier on the lowest free path found, in meV per formula unit": {"r²SCAN+rVV10": -19.1, "r²SCAN": -19.0, "PBEsol": -17.9, "LDA": -18.9, "HSE06": -18.9, "methods_agree_on_the_sign": "yes"}, "the polarisation that reverses by the layered hexagonal structure, in μC/cm²": {"r²SCAN+rVV10": -7.6, "r²SCAN": -7.3, "PBEsol": -7.3, "LDA": -7.8, "methods_agree_on_the_sign": "yes"}}, "r²SCAN+rVV10_structure_at_the_top_by_the_layered_hexagonal_structure": {"cell_A": [[10.034, 0.0, 0.0], [0.0, 11.586, 0.0], [0.0, 0.0, 9.444]], "fractional_positions": {"Ga": "0.0026 0.9985 0.9684; 0.1681 0.2462 0.9691; 0.0008 0.1631 0.2182; 0.1674 0.4121 0.2125; 0.9963 0.9982 0.4718; 0.1622 0.2458 0.4711; 0.0002 0.1654 0.7219; 0.1634 0.4112 0.7290; 0.0023 0.5022 0.9633; 0.1661 0.7547 0.9505; 0.0041 0.6722 0.2198; 0.1664 0.9234 0.2277; 0.9983 0.5005 0.4778; 0.1645 0.7549 0.4879; 0.9998 0.6672 0.7204; 0.1665 0.9224 0.7125; 0.3320 0.0007 0.9680; 0.4977 0.2483 0.9611; 0.3330 0.1665 0.2275; 0.4966 0.4064 0.2146; 0.5051 0.2454 0.4783; 0.3329 0.1641 0.7121; 0.3342 0.4987 0.9585; 0.4982 0.7538 0.9476; 0.4984 0.9274 0.2198; 0.5008 0.7567 0.4918; 0.5011 0.9233 0.7205; 0.8333 0.2474 0.9603; 0.6642 0.1611 0.2104; 0.6693 0.9987 0.4714; 0.8315 0.2454 0.4799; 0.6659 0.1626 0.7290; 0.8357 0.4157 0.7221; 0.6635 0.4992 0.9523; 0.8371 0.7513 0.9616; 0.8351 0.9217 0.2108; 0.6681 0.4980 0.4889; 0.8363 0.7528 0.4791; 0.6704 0.6689 0.7208; 0.8328 0.9197 0.7293", "Zn": "0.3344 0.0013 0.4711; 0.5016 0.4104 0.7279; 0.3321 0.6682 0.7230; 0.6653 0.9984 0.9693", "Zr": "0.3285 0.6703 0.2155; 0.3341 0.4953 0.4882; 0.8350 0.4129 0.2187; 0.6669 0.6714 0.2201", "N": "0.0006 0.0017 0.2181; 0.1635 0.2486 0.2193; 0.9969 0.1643 0.4723; 0.1551 0.4111 0.4708; 0.9984 0.0013 0.7215; 0.1653 0.2477 0.7203; 0.9997 0.1664 0.9673; 0.1668 0.4157 0.9689; 0.0106 0.5069 0.2179; 0.1593 0.7600 0.2200; 0.0003 0.6654 0.4732; 0.1612 0.9175 0.4715; 0.9998 0.4993 0.7226; 0.1616 0.7544 0.7182; 0.0022 0.6667 0.9662; 0.1659 0.9167 0.9683; 0.3310 0.0032 0.2059; 0.5005 0.2439 0.2193; 0.3324 0.1738 0.4694; 0.5111 0.4114 0.4612; 0.3320 0.0006 0.7327; 0.5005 0.2423 0.7197; 0.3326 0.1685 0.9698; 0.4988 0.4171 0.9785; 0.3320 0.4907 0.2251; 0.4987 0.7642 0.2194; 0.3338 0.6737 0.4593; 0.5036 0.9170 0.4747; 0.3276 0.4961 0.7154; 0.5064 0.7517 0.7196; 0.3323 0.6655 0.9775; 0.4958 0.9148 0.9648; 0.6681 0.9989 0.2327; 0.8332 0.2396 0.2179; 0.6693 0.1655 0.4706; 0.8338 0.4154 0.4656; 0.6701 0.9999 0.7073; 0.8334 0.2513 0.7221; 0.6667 0.1712 0.9682; 0.8340 0.4179 0.9749; 0.6569 0.4949 0.2189; 0.8431 0.7555 0.2191; 0.6675 0.6656 0.4662; 0.8349 0.9145 0.4691; 0.6736 0.5030 0.7218; 0.8344 0.7511 0.7211; 0.6665 0.6668 0.9739; 0.8384 0.9144 0.9703"}}, "run_times": ["one route's r²SCAN+rVV10 relaxations and elastic bands in our DFT code, with starts and steps from PET-MAD (96 atoms): 1,012 s on 8 vCPUs (AMD EPYC).", "a search for paths with PET-MAD, and its r²SCAN+rVV10 saddles in our DFT code, 2 runs (96 atoms): 2,611 to 6,240 s each on 16 vCPUs (AMD EPYC).", "r²SCAN+rVV10 single points in our DFT code, with a search for lower electronic states and Bader charges (96 atoms): 587 s on 16 vCPUs (Intel Xeon).", "the phases, bands and saddle relaxed again in r²SCAN, in our DFT code, with steps from PET-MAD (96 atoms): 586 s on 8 vCPUs (AMD EPYC).", "r²SCAN single points in our DFT code, with a search for lower electronic states (96 atoms): 253 s on 16 vCPUs (AMD EPYC).", "the phases, bands and saddle relaxed again in PBEsol, in our DFT code, with steps from PET-MAD (96 atoms): 594 s on 8 vCPUs (AMD EPYC).", "PBEsol single points in our DFT code, with a search for lower electronic states (96 atoms): 71 s on 16 vCPUs (AMD EPYC).", "the phases, bands and saddle relaxed again in LDA, in our DFT code, with steps from PET-MAD (96 atoms): 595 s on 8 vCPUs (AMD EPYC).", "LDA single points in our DFT code, with a search for lower electronic states (96 atoms): 45 s on 16 vCPUs (AMD EPYC).", "HSE06 single points in our DFT code, with a search for lower electronic states (96 atoms): 89 s on one H200.", "r²SCAN+rVV10 single points in our DFT code, with a search for lower electronic states and Berry phases (96 atoms): 339 s on 16 vCPUs (AMD EPYC).", "r²SCAN single points in our DFT code, with a search for lower electronic states and Berry phases (96 atoms): 309 s on 16 vCPUs (AMD EPYC).", "PBEsol single points in our DFT code, with a search for lower electronic states and Berry phases (96 atoms): 89 s on 16 vCPUs (AMD EPYC).", "LDA single points in our DFT code, with a search for lower electronic states and Berry phases (96 atoms): 100 s on 16 vCPUs (AMD EPYC)."]}